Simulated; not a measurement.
{"formula": "Ag2F3", "space_group": "C2/c", "property": "magnetic ground state among collinear orders", "method": {"name": "r²SCAN", "program": "dft", "known_error": "On insulators without a U in our tests, it told rightly whether a magnet has a net moment or is an antiferromagnet in 124 of 135, missed measured ordered moments by 0.4 μB on average, and gave an order to 9 of 22 that really have none. Its competing phases and elements may have used any of our builds. Put on one zero, their energies agreed within 0.13 meV per atom in nine of ten, but about one magnetic run in fifty ended in another state."}, "notes": ["The moments are spins alone, and a site's is that within a sphere whose radius is about 0.4 of its atom's shortest bond.", "A label such as Ag1 counts that element's sites, in the structure's order."], "caution": "Some of these results are doubtful; see the notes after them.", "values": {"magnetic_order": "antiferromagnetic", "kind_of_order_is_decided_in_this_method": false, "net_moment_μB_per_formula_unit": 0.0, "site_moments_μB": {"Ag1": [0.48, -0.48], "F2": [0.1, -0.1]}, "list_of_orders_from_another_structure_or_filling": [{"order": "the ground state's order (spins opposed in 1/3 of the Ag–Ag pairs at 4.16 Å)", "energy_meV_per_magnetic_atom": -10.6}, {"order": "parallel spins (0.2 μB on Ag)", "energy_meV_per_magnetic_atom": -8.3}, {"order": "spins opposed in half of the Ag–Ag pairs at 4.16 Å (0.4 μB on Ag)", "energy_meV_per_magnetic_atom": -7.5}, {"order": "spins opposed in 2/3 of the Ag–Ag pairs at 4.16 Å (0.2 μB on Ag)", "energy_meV_per_magnetic_atom": -0.7}, {"order": "parallel spins", "energy_meV_per_magnetic_atom": 0}]}, "structure": {"cell": {"a": 9.516, "b": 6.348, "c": 5.75, "beta": 122.71}, "sites": [["Ag", "4c", 0.25, 0.25, 0], ["Ag", "4e", 0, 0.2432, 0.25], ["F", "4e", 0, 0.864, 0.25], ["F", "8f", 0.2056, 0.4061, 0.6472]], "relaxed_in": "r²SCAN", "starting_structure": "a calculated one from the Open Quantum Materials Database"}, "ground_state": {"method": "r²SCAN", "program": "dft", "energy_above_hull_meV_per_atom": 18}, "notes_on_the_results": {"notes": ["By their coarse meshes of k-points, the list's energies can be several meV off.", "The runs in the list of orders had another structure, spin state or filling of the orbitals than the ground state, so their energies don't measure the coupling of its spins.", "The crystal's relaxation began in space group R-3c with 10 atoms in the primitive cell, and didn't keep that symmetry.", "The magnetic order is undecided, since the states that were compared may fill their orbitals differently. The values are for the one that ends lowest. Spins are opposed in all of the Ag1–Ag1 pairs at 4.01 Å and in none at 4.28 Å. The spins form alternating (100) layers, 4.0 Å apart. The pairs that F bridges at over 140° are Ag–F–Ag at 4.01 Å (140°), all opposed; and Ag–F–Ag at 4.28 Å (141°), all parallel.", "This is the lowest state found from ten collinear starts. The list's distances and energies, per magnetic atom, are from rougher runs with fewer k-points, on the structure to which parallel spins first relaxed. With the two compared states relaxed and with the full k-points, this state lies 43 meV per magnetic atom below parallel spins. The list leaves out the state without moments, which lies at +2.6. The atoms that count as magnetic here are half of the Ag.", "This order ends lower than in the list, after a relaxation that strains the crystal by up to 4.6% and shifts atoms by up to 0.24 Å.", "This order drops a symmetry axis through the Ag ions, whose partly filled d level can then take a filling of its orbitals that parallel spins may have missed. So its difference from parallel spins may not be a coupling of the spins, and the order is in doubt.", "Parallel spins gain 57 meV per magnetic atom by a distortion that changes the crystal's symmetry, to which an opposed order led, and the comparison allows for that.", "Without a U, the gap in r²SCAN of a compound with moments on an open d shell can be several times too narrow."]}}